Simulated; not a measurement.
{"formula": "SrSnAs", "space_group": "P4/nmm", "property": "electric field gradients and quadrupole couplings", "method": {"name": "r²SCAN+rVV10", "program": "dft", "known_error": "In our tests on 74 crystals, 83 quadrupole couplings of various elements lay typically 10% from the measured ones, and within 25% four times in five, though small ones can be far off."}, "notes": ["The gradients are for atoms at rest. Vzz is the tensor's principal value of largest size. A coupling is the size of eQVzz/h, for the isotope's tabulated quadrupole moment Q (Stone, IAEA, INDC(NDS)-0833, 2021).", "Spin–orbit coupling is left out, which can move the gradients at and beside Sn. In our tests it moved some heavy elements' by next to nothing, and Bi's in Bi₂Se₃ by over half."], "caution": "Some of these results are doubtful; see the notes after them.", "structure": {"origin_choice": 2, "cell": {"a": 4.428, "c": 9.109}, "sites": [["Sr", "2c", 0.25, 0.25, 0.1707], ["Sn", "2c", 0.25, 0.25, 0.5484], ["As", "2c", 0.25, 0.25, 0.8283]], "relaxed_in": "r²SCAN+rVV10", "starting_structure": "a calculated one, made by putting other elements into a structure from the Materials Project or the Crystallography Open Database and relaxing it with the learned potential PET-OMat"}, "values": {"sites": {"Sr": {"Vzz_1e21_V_per_m2": 7.49, "asymmetry": 0.0, "isotope": "87Sr", "quadrupole_coupling_size_MHz": 55.3, "highest_NQR_line_MHz": 9.21}, "Sn": {"Vzz_1e21_V_per_m2": -18.1, "asymmetry": 0.0}, "As": {"Vzz_1e21_V_per_m2": 18.1, "asymmetry": 0.0, "Vzz_axis": "along c (towards a neighbouring Sn)", "isotope": "75As", "quadrupole_coupling_size_MHz": 136, "highest_NQR_line_MHz": 68.0}}}, "ground_state": {"method": "r²SCAN+rVV10", "program": "dft", "energy_above_hull_meV_per_atom": 0, "magnetic_order": "none"}, "notes_on_the_results": {"notes": ["By Löwdin's projections, As's p orbital along the axis of Vzz holds 1.09 electrons, and the two across it 1.42 each on average. These counts move charge from anions to cations, so they compare only between sites with like neighbours, and to about 0.03 electron. In our tests such counts followed large changes of a gradient, but not always those of about 10%.", "At Sr and Sn, a coarser mesh of k-points may change the gradient by up to a quarter, or by 0.04 × 10²¹ V/m² where it is small."]}, "run_times": {"this_property": ["r²SCAN+rVV10 single point with electric field gradients (6 atoms, 2,250 k-points): 12 s on 16 vCPUs (AMD EPYC).", "r²SCAN+rVV10 single point with electric field gradients (6 atoms, 1,000 k-points): 23 s on 4 vCPUs (AMD EPYC).", "r²SCAN+rVV10 single point (6 atoms, 486 k-points): 21 s on 4 vCPUs (AMD EPYC).", "Together these used 6.1 vCPU-minutes."]}}